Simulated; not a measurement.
{"formula": "Rb2CrAgH6", "space_group": "P-3m1", "property": "relaxed structure and formation energy", "method": {"name": "r²SCAN", "program": "dft", "known_error": "On compounds other than oxides and halides in our tests, it missed measured formation enthalpies by 0.06 eV per atom and volumes by 1.6% on average. Its competing phases and elements may have used any of our builds. Put on one zero, their energies agreed within 0.13 meV per atom in nine of ten, but about one magnetic run in fifty ended in another state."}, "notes": ["A learned potential took the relaxation's first steps, and DFT finished it. No distortion of lower symmetry was looked for, except any that an order of spins or orbitals brings, so the crystal may be unstable against one.", "The hull is built from a list of measured and predicted phases of these elements, in the same method. Most of those were relaxed by a learned potential and then loosely by DFT, which in a few left the potential's cell as it was.", "In our tests the cohesive energies of 22 transition metals missed by 0.4 eV per atom on average, and a compound carries its elements' errors in proportion.", "The formation energy leaves out zero-point energy, which matters with so much hydrogen.", "Our list of phases has no other structure of this formula, so none was compared.", "Its gap is called direct or indirect in the zone of the magnetic cell, which is twice as large as the crystal's primitive cell and folds its bands.", "r²SCAN can choose the wrong magnetic order, or give one to a crystal that really has none."], "caution": "Some of these results are doubtful; see the notes after them.", "structure": {"cell": {"a": 6.003, "c": 5.28}, "sites": [["Rb", "2d", "1/3", "2/3", 0.2379], ["Cr", "1a", 0, 0, 0], ["Ag", "1b", 0, 0, 0.5], ["H", "6i", 0.1347, 0.8653, 0.7995]], "relaxed_in": "r²SCAN", "before_relaxation": {"source": "a calculated one, made by putting other elements into a structure from the Materials Project or the Crystallography Open Database and relaxing it with the learned potential PET-OMat", "space_group": "P-3m1", "cell": {"a": 6.077, "c": 5.314}, "sites": [["Rb", "2d", "1/3", "2/3", 0.226], ["Cr", "1a", 0, 0, 0], ["Ag", "1b", 0, 0, 0.5], ["H", "6i", 0.1323, 0.8677, 0.7985]]}}, "values": {"formation_energy_eV_per_atom": -0.154, "energy_above_hull_meV_per_atom": 47, "cohesive_energy_eV_per_atom": 2.34, "band_gap_eV": 2.08, "gap_is_direct": false, "least_direct_gap_eV": 2.43, "density_g_per_cm3": 3.39, "volume_Å3_per_atom": 16.48, "magnetic_order": "antiferromagnetic", "kind_of_order_is_decided_in_this_method": true, "net_moment_μB_per_formula_unit": 0.0, "dimensions_of_bonding": 3, "is_polar": false, "nearest_neighbours_Å": {"Cr–H": 1.76, "Ag–H": 2.11, "Rb–H": 3.03}, "neighbours": {"Rb": "12 H (6 at 3.03, 3 at 3.10 and 3 at 3.61 Å) [distorted RbH₁₂ anticuboctahedron]", "Cr": "6 H at 1.76 Å and 2 Ag at 2.64 Å (Ag–Cr–Ag 180°) [CrH₆ octahedron]", "Ag": "6 H at 2.11 Å and 2 Cr at 2.64 Å (Cr–Ag–Cr 180°)", "H": "1 Cr at 1.76 Å, 1 Ag at 2.11 Å and 4 Rb (2 at 3.03, 1 at 3.10 and 1 at 3.61 Å)"}, "shortest_distances_of_other_pairs_Å": {"Rb–Cr": 3.69, "Rb–Ag": 3.73}, "lowest_mixture_of_other_formulas": [{"formula": "Rb3Cr2H9", "space_group": "R3m", "share_of_atoms": 0.467, "formation_energy_eV_per_atom": -0.233, "structure_is_from": "our own calculations"}, {"formula": "Rb3CrH6", "space_group": "Fm-3m", "share_of_atoms": 0.333, "formation_energy_eV_per_atom": -0.279, "structure_is_from": "Alexandria"}, {"formula": "Ag", "share_of_atoms": 0.1}, {"formula": "H2", "share_of_atoms": 0.1}], "energy_above_that_mixture_meV_per_atom": 47}, "notes_on_the_results": {"notes": ["Through its 6 H, Cr shares faces with 2 Ag. Through its 6 H, Ag shares faces with 2 Cr. That count leaves out Rb.", "The formation energy is relative to bcc Rb, antiferromagnetic bcc Cr, fcc Ag and H₂ molecules.", "Without a U, the gap in r²SCAN of a compound with moments on an open d shell can be several times too narrow."]}, "run_times": {"relaxation_and_ground_state": ["r²SCAN single point, 7 runs: from 7 s (10 atoms, 80 k-points, spin-polarised) to 21 s (20 atoms, 24 k-points, spin-polarised, light settings) on 4 vCPUs (Intel Xeon), summing to 94 s.", "r²SCAN single point (20 atoms, 126 k-points, spin-polarised): 12 s on 16 vCPUs (Intel Xeon).", "r²SCAN relaxation (10 atoms, 80 k-points, spin-polarised, 5 steps): 16 s on 4 vCPUs (Intel Xeon).", "r²SCAN single point with band energies, 3 runs (20 atoms, 126 k-points, spin-polarised): from 17 s (bands at 40 k-points) to 18 s (bands at 20 k-points) on 16 vCPUs (Intel Xeon), summing to 53 s.", "Together these used 25 vCPU-minutes."]}}